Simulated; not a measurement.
{"formula": "KFeInH6", "space_group": "P312", "property": "Bader charges", "method": {"name": "r²SCAN, with Bader's analysis of the density", "program": "our DFT code", "known_error": "In our tests on over 100 crystals, our DFT code's and VASP's mean charges of an element differed by 0.01 e in the median, and by about 0.3 e at most, in perchlorates, where our DFT code's match a calculation with all the electrons."}, "notes": ["A Bader charge is not an oxidation state: in a salt it's usually smaller, and in an alloy it also counts how the atoms share the space.", "Our own script averages the atoms' charges, and gives any maximum of the density on a bond between two like atoms of a non-metal or metalloid to those atoms.", "The remaining notes are on the crystal's structure and ground state.", "The gap in r²SCAN is typically 20 to 30% too narrow, by our tests.", "r²SCAN puts the magnetic metals Cr, Fe and Co too low in energy beside many of their compounds, so this crystal's energy above the hull may be too high."], "structure": {"cell": {"a": 4.558, "c": 5.898}, "sites": [["K", "1a", 0, 0, 0], ["Fe", "1d", "1/3", "2/3", 0.5], ["In", "1f", "2/3", "1/3", 0.5], ["H", "6l", 0.0866, 0.3883, 0.3292]], "relaxed_in": "r²SCAN", "starting_structure": "a guess, made by putting other elements into a known structure and scaling its cell"}, "values": {"mean_charges_e": {"K": 0.83, "Fe": 0.44, "In": 1.19, "H": -0.41}, "mean_basin_volumes_Å3": {"K": 22.4, "Fe": 11.1, "In": 18.2, "H": 8.7}}, "ground_state": {"method": "r²SCAN", "program": "our DFT code", "energy_above_hull_meV_per_atom": 30, "magnetic_order": "none"}, "run_times": {"this_property": ["Our DFT code, r²SCAN single point with Bader charges (9 atoms, 448 k-points): 31 s on 4 vCPUs (Intel Xeon)."]}}